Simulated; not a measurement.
{"property": "cleavage", "host": "Hf", "host_structure": "hcp", "plane": "(1 1 -2 0)", "series": ["The cleavage of hcp Hf", "The cleavage of hcp crystals on (1 1 -2 0)"], "definition": "The work of separation is the energy to part the crystal at a cut, per unit area, and so is the sum of the two new faces' energies. The rigid one moves the two sides apart with no atom relaxed, and the traction is its slope with the opening. The cut is the one with the lowest relaxed work that was found in the plane's own cell, and the lowest work also counts any wider cell that was searched. Griffith's toughness is the stress intensity at which a sharp mode-I crack on this plane releases the lowest work, by anisotropic elasticity in plane strain. It is given as a range over the directions of the crack's front. It leaves out lattice trapping and plastic flow, so a ductile metal's real toughness is far higher. The z axis is the plane's normal, so a slab's upper face is (1 1 -2 0).", "method": "r²SCAN in VASP 6.6.1 (a patched build), on 20 atoms that are 16.0 Å thick, in a cell of 5.04 × 5.53 Å, with about 12.5 Å of vacuum once they're apart. The learned potential PET-MAD ranked 2 cuts of the plane's own cell, and searched the lowest for other forms, in 64 relaxations from shakes and bursts of heat. It searched 3 doubled cells likewise, for reconstructions and stepped cuts, in 257 more. r²SCAN then relaxed the starts that are listed, and every value and structure here is DFT's. No atom was added or removed, and a reconstruction of a longer period would be missed. Proposed forms in which a layer peels off, or a whole dense plane of a clean face slides onto other sites, were left out, since in a metastable crystal they begin another phase. The slab's middle, with 4 of its atoms, was held as in the crystal. The rest was relaxed on 48 k-points, and the energy is on 108 k-points, with Methfessel–Paxton smearing of 0.16 eV and, where its faces differ, a dipole correction. A relaxation had that only if the slab has a gap and its two vacuum levels differ by over 1 eV. The closed cell has the same points in the plane, and its cut was opened by lengthening its third vector, with fewer points along that as it opens, which can move the curve's tail by up to 3% of the work. All values are from plane waves to 600 eV and the PAW dataset Hf_sv_GW. Stresses were corrected for the basis's Pulay stress. Moments, parallel on each face, were tried on any d elements among the atoms that lose bonds. A magnetic state is given if it's over 4 meV lower, so where moments are just setting in, a traction can be too high by a few per cent of the peak. PBEsol, RPBE and r²SCAN+rVV10 repeated the key energies, and the traction at r²SCAN's peak, as single points on its structures, strained to their own lattices, but for r²SCAN+rVV10, which is on r²SCAN's. The other functionals had the starting moments of r²SCAN's magnetic states, and tried no others. Bader's charges are from critic2. Neighbours are listed out to 3.81 Å, or to 1.22 times the nearest one's distance if that is more, and gaps are those on the k-mesh. There is no spin–orbit coupling, zero-point motion or temperature.", "known_errors": "The main method missed its check against published measurements, most of them taken from abstracts or at second hand: Griffith's toughness was off by 64% (1.3 MPa√m) at the median of 12 measured planes of metallic crystals, and too low in 9, as plastic flow adds to the real one, and the order was right in 60% of the pairs whose measurements differ by over 30%. The plane of lowest toughness was one that is seen to cleave most readily in 36 of 47 crystals. In a sample of planes, a finer k-mesh or a thicker slab moved the work by under 1%, but by 3% where a face reconstructs deeply. Single points in a second code, our DFT code, on the same structures gave most works within 2%, and all within about 4%. With dispersion a slab still attracts its images: twice the vacuum raised such functionals' works by up to 0.013 J/m², which is 3% of a layered crystal's. A harder search of the wider cells was then added wherever a wider form competes, except in metallic elements, but such a plane may have a still lower one. The traction is that of the cut of the lowest rigid work, and on the learned potential another cut's peak is over 10% lower in 4% of planes.", "doubts": ["Some of these results are doubtful; see the notes after them."], "rigid_work_of_separation_J_per_m2": {"r2SCAN": 4.35, "PBEsol": 4.35, "RPBE": 3.72, "r2SCAN+rVV10": 4.78}, "relaxed_work_of_separation_J_per_m2": {"r2SCAN": 4.03, "PBEsol": 4.06, "RPBE": 3.45, "r2SCAN+rVV10": 4.45}, "agreement_on_the_lowest_work": "The methods span 1 J/m², or 25% of their mean size.", "peak_traction_GPa": {"r2SCAN": 20.5, "PBEsol": 20.0, "RPBE": 17.5, "r2SCAN+rVV10": 21.5}, "agreement_on_the_traction": "The methods span 4 GPa, or 20% of their mean size.", "opening_at_the_peak_r2SCAN_ang": 0.8, "Griffith_toughness_r2SCAN_MPa_sqrt_m": [0.83, 0.83], "stiffness_along_the_normal_r2SCAN_GPa": 197, "cut": {"bonds_broken_in_the_cell": "4 Hf–Hf of 3.12 Å, 8 Hf–Hf of 3.19 Å", "outermost_atoms": "2 Hf on both faces", "gap_between_its_atomic_planes_ang": 1.6, "bonds_broken_per_nm2": 43.1, "rigid_work_per_broken_bond_r2SCAN_eV": 0.63}, "perfect_crystal_r2SCAN": {"space_group": "P6_3/mmc (194)", "conventional_cell_to_which_the_indices_refer": {"a_ang": 3.194, "c_ang": 5.037, "gamma": 120.0}, "atoms": [{"element": "Hf", "neighbours_ang": "6 Hf at 3.121, 6 Hf at 3.194", "bader_charge_e": 0.0}]}, "rigid_opening_r2SCAN": {"columns": ["opening_ang", "energy_J_per_m2", "traction_GPa", "largest_moment_muB"], "rows": ["0 | 0.0 | 0.01 | –", "0.15 | 0.072 | 9.1 | –", "0.3 | 0.256 | 15.1 | –", "0.45 | 0.509 | 18.1 | –", "0.6 | 0.792 | 19.6 | –", "0.8 | 1.194 | 20.5 | –", "1.05 | 1.699 | 19.8 | 0.12", "1.4 | 2.352 | 17.3 | 0.2", "1.9 | 3.09 | 12.2 | 0.3", "2.6 | 3.727 | 6.53 | 0.32", "3.6 | 4.142 | 2.41 | 0.29", "apart | 4.346 | – | 0.29"]}, "starts_on_the_coarser_mesh_r2SCAN": [{"start": "the rigid cut", "work_J_per_m2": 4.03, "ended": "as the one given"}, {"start": "the rigid cut", "cut": {"bonds_broken_in_the_cell": "6 Hf–Hf of 3.12 Å, 8 Hf–Hf of 3.19 Å", "outermost_atoms": "1 Hf on both faces", "shape": "it shares one atomic plane's atoms between the sides"}, "work_J_per_m2": 5.28}, {"start": "a shake of the best", "work_J_per_m2": 4.03}], "relaxed_slab_r2SCAN": {"work_function_eV": 3.09, "outermost_atoms_of_either_face": [{"element": "Hf", "depth_ang": 0.0, "moved_outwards_ang": -0.15, "moved_sideways_ang": 0.14, "neighbours_ang": "1 Hf at 2.986, 2 Hf at 3.039, 1 Hf at 3.054, 3 Hf at 3.291", "bader_charge_e": -0.31}, {"element": "Hf", "depth_ang": 1.49, "moved_outwards_ang": -0.04, "moved_sideways_ang": 0.04, "neighbours_ang": "1 Hf at 2.986, 2 Hf at 3.039, 2 Hf at 3.074, 2 Hf at 3.116, 1 Hf at 3.139, 1 Hf at 3.155, 1 Hf at 3.217, 1 Hf at 3.296", "bader_charge_e": 0.15}], "structure": {"cell_ang": [[5.037, 0.0, 0.0], [0.0, 5.532, 0.0], [0.0, 0.0, 26.9]], "atoms_ang": ["Hf -1.259 3.824 6.397", "Hf -3.778 1.708 6.397", "Hf -1.259 6.414 7.882", "Hf -3.778 4.651 7.882", "Hf -1.259 9.225 9.447", "Hf -3.778 7.372 9.447", "Hf -1.259 11.987 11.037", "Hf -3.778 10.143 11.037", "Hf -1.259 14.753 12.638", "Hf -3.778 12.909 12.638", "Hf -1.259 17.519 14.235", "Hf -3.778 15.675 14.235", "Hf -1.259 20.285 15.836", "Hf -3.778 18.441 15.836", "Hf -1.259 23.056 17.426", "Hf -3.778 21.203 17.426", "Hf -1.259 25.777 18.991", "Hf -3.778 24.014 18.991", "Hf -1.259 28.719 20.477", "Hf -3.778 26.604 20.477"]}}, "notes_on_the_results": {"doubts": ["From either of two starts, a single point for PBEsol's value kept under half the moments of the state that it repeats, so it may be another magnetic state's.", "From either of two starts, a single point for RPBE's value kept under half the moments of the state that it repeats, so it may be another magnetic state's.", "r²SCAN gave the host's atoms at the faces moments of up to 0.29 μB, though the crystal isn't a magnet. It tends to overstate metals' magnetism."]}, "run_times": ["r²SCAN relaxation of the crystal, in VASP (2 atoms): 469 s on 16 vCPUs (AMD EPYC).", "a search of cuts and their faces on the learned potential PET-MAD (20 atoms): 145 s on 16 vCPUs (AMD EPYC).", "r²SCAN relaxation of a slab, in VASP, 2 runs (20 atoms): 2,310 to 2,746 s each on 16 vCPUs (AMD EPYC).", "r²SCAN trial of moments, in VASP (20 atoms): 3,403 s on 16 vCPUs (AMD EPYC).", "r²SCAN relaxation of a slab, from a shake, in VASP (20 atoms): 2,681 s on 16 vCPUs (AMD EPYC).", "r²SCAN single point of a slab, in VASP, 4 runs (20 atoms): 940 to 5,995 s each on 16 vCPUs (AMD EPYC).", "r²SCAN single point of the closed cell, in VASP (20 atoms): 631 s on 16 vCPUs (AMD EPYC).", "r²SCAN single point of a partly opened cut, in VASP, 10 runs (20 atoms): 985 to 10,278 s each on 16 vCPUs (AMD EPYC, Intel Xeon).", "PBEsol relaxation of the crystal, in VASP (2 atoms): 74 s on 16 vCPUs (AMD EPYC).", "PBEsol single point of the closed cell, in VASP (20 atoms): 455 s on 16 vCPUs (Intel Xeon).", "PBEsol single point of a slab, in VASP, 3 runs (20 atoms): 1,060 to 4,152 s each on 16 vCPUs (AMD EPYC).", "PBEsol single point of a partly opened cut, in VASP (20 atoms): 878 s on 16 vCPUs (AMD EPYC).", "RPBE relaxation of the crystal, in VASP (2 atoms): 74 s on 16 vCPUs (AMD EPYC).", "RPBE single point of the closed cell, in VASP (20 atoms): 661 s on 16 vCPUs (AMD EPYC).", "RPBE single point of a slab, in VASP, 3 runs (20 atoms): 1,170 to 3,992 s each on 16 vCPUs (AMD EPYC, Intel Xeon).", "RPBE single point of a partly opened cut, in VASP (20 atoms): 990 s on 16 vCPUs (AMD EPYC).", "r²SCAN+rVV10 single point of the closed cell, in VASP (20 atoms): 920 s on 16 vCPUs (AMD EPYC).", "r²SCAN+rVV10 single point of a slab, in VASP, 2 runs (20 atoms): 2,238 to 4,579 s each on 16 vCPUs (AMD EPYC).", "r²SCAN+rVV10 single point of a partly opened cut, in VASP (20 atoms): 1,871 s on 16 vCPUs (AMD EPYC).", "a search of faces in a wider cell on the learned potential PET-MAD, 3 runs (40 atoms): 217 to 272 s each on 16 vCPUs (AMD EPYC).", "r²SCAN phonons and stiffness of the unstrained crystal, in VASP (36 atoms): 7,077 s on 32 vCPUs (AMD EPYC)."]}